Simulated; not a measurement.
{"title": "The binding of Cu–S pairs in Ru", "host": {"structure": "hexagonal close-packed", "space_group": "P6_3/mmc (194)", "sites_in_the_supercell": 96, "its_shortest_side_Å": 10.8}, "method": "Plane-wave PAW DFT in VASP 6.6.1, at 0 K and with no zero-point energy, in one periodic supercell of the ideal crystal. The learned potential PET-MAD proposed starts, and r²SCAN relaxed them. PBEsol and RPBE are single points on those structures, scaled to each one's own volume, and might themselves prefer others. All three share r²SCAN's corrections for a denser k-mesh and for elastic images. Relaxations were at a fixed lattice, at 420 eV on a 3×3×2 shifted mesh. The pairs' began shaken, and any symmetry that they nearly ended with was then made exact. The guests' values are from final single points at 500 eV, on a 4×4×4 shifted mesh, with Gaussian smearing of 0.2 eV extrapolated to none. The denser mesh is 6×6×6 shifted, with r²SCAN's density held, so VASP warns of its stress and forces, which aren't used. The ratios of the host's axes are r²SCAN's in our DFT code, another code. The potential relaxed 30 placings of the pair, and r²SCAN 6 of those: the nearest few, and the potential's lowest. So a lower form, or a bound one further apart, can have been missed. Of the forms that the potential's lowest led to, 1 lay over 0.12 eV above r²SCAN's lowest at the relaxations' settings, and went no further. Sites are compared without the correction for images, with a replaced atom going to the bulk. No run with a guest had spin.", "definitions": "A binding energy is the total energy of the two lone guests' cells, less that of the pair's cell and the perfect one, so it's positive where they attract. It's corrected for each cell's elastic energy with its periodic images, by point dipoles in an anisotropic continuum, from r²SCAN's stresses and stiffness in all three methods. Each guest is on the site that r²SCAN found lowest for it alone, of those listed as tried, and may shift in a pair. Only the lowest place of each sort is given, and another, such as a second kind of void, can lie within 0.03 eV. The host lacks only the atoms that the guests replace. No further vacancy, antisite or third guest takes part, and nothing precipitates, though any of those may lie far lower. Spins are collinear, with no spin–orbit coupling. A relaxation volume is that by which the free crystal would swell, and a moment is that in the atom's own sphere. A guest's neighbours are the host's atoms up to 0.35 Å beyond its nearest. A lone guest's offset of under 0.1 Å from its site may only be left from a shaken start.", "lab_check": "Pairs of two substitutional guests narrowly missed one of our marks against measurements. For five first-neighbour pairs of In in Cu and Ag, measured by perturbed angular correlation (tabulated by Baumvol et al., Phys. Rev. B 22, 5115), r²SCAN's mean error is 0.032 eV, or 29% of their mean binding, where the mark was 30%. But its mean error in their differences is 78% of the mean difference, where the mark was 70%. The sign is right in those five, and in five of six others of In in Ag (measured by Sternik and Królas). The sixth, In–Mn, attracts in the lab, while r²SCAN finds next to no binding. No other host, and no non-metal guest, was checked.", "known_errors": "The cell's size is probably the largest error. Going from 108 to 256 atoms moved r²SCAN's binding energy of the closest pair by 0.004 eV (2%) for Al–Al in Cu and 0.005 (10%) for Cu–Cu in Al, but by 0.08 (48%) for Ti–O in Al, whose greatest fell by 0.06 (60%). So one of under about 0.1 eV may be the cell's, even where the methods agree. Relaxing at the coarser settings can leave 0.02 eV, which is 20% of a weak binding of 0.1 eV. In five cases, denser meshes moved r²SCAN's by up to 0.024 eV (at most 14% of a case's largest), and the other two methods', with the shared correction, by up to 0.04 (at most 42%). In two, a higher cutoff with harder datasets moved them by up to 0.008 eV (5%). Those tests moved a lone guest's relaxation volume by up to 1.3 Å³ (20%). A harder search with the same potential, from another seed, found no lower pair in 6 of 6 cases. All these tests were in Al or Cu, but for one of the self-consistent mesh in Mo. Halving the smearing moves a binding energy by 0.005 eV on average (5% of a weak one), and by up to 0.025. No second code has repeated these values.", "host's_volume_per_atom_Å³": {"r²SCAN": 13.56, "PBEsol": 13.33, "RPBE": 13.97}, "lone_guests_in_r²SCAN": {"Cu": {"site": "in place of Ru", "neighbours_Å": "6 Ru at 2.65, 6 Ru at 2.71", "off_its_site_Å": 0.0, "Bader_charge": 0.06, "relaxation_volume_Å³": -1.2, "principal_elastic_dipoles_eV": [-2.9, -2.9, -1.6]}, "S": {"site": "in place of Ru", "other_sites_tried_eV_above_it": {"between the sites": 2.09}, "neighbours_Å": "2 Ru at 2.36, 4 Ru at 2.54", "off_its_site_Å": 0.48, "Bader_charge": -0.54, "relaxation_volume_Å³": 1.4, "principal_elastic_dipoles_eV": [1.6, 1.9, 5.2]}}, "pairs": [{"distance_Å": 2.36, "binding_energy_eV": {"r²SCAN": 0.116, "PBEsol": 0.09, "RPBE": 0.075}, "of_which_the_corrections_eV": {"for_images": -0.002, "to_the_densest_mesh": -0.019}, "r²SCAN": {"their_sites'_distance_Å": 2.71, "shared_neighbours": 4, "change_in_relaxation_volume_Å³": 0.0, "host's_largest_move_Å": 0.06, "Cu": {"neighbours_Å": "1 Ru at 2.60, 1 Ru at 2.61, 1 Ru at 2.63, 2 Ru at 2.66, 2 Ru at 2.67, 1 Ru at 2.70, 1 Ru at 2.71, 1 Ru at 2.80, 1 Ru at 2.83", "off_its_site_Å": 0.13, "Bader_charge": 0.13}, "S": {"neighbours_Å": "1 Ru at 2.39, 1 Ru at 2.41, 1 Ru at 2.53, 1 Ru at 2.55, 1 Ru at 2.68, 1 Ru at 2.71", "off_its_site_Å": 0.52, "Bader_charge": -0.58}}}, {"distance_Å": 2.86, "binding_energy_eV": {"r²SCAN": 0.316, "PBEsol": 0.302, "RPBE": 0.299}, "of_which_the_corrections_eV": {"for_images": -0.002, "to_the_densest_mesh": -0.022}, "r²SCAN": {"their_sites'_distance_Å": 2.71, "shared_neighbours": 3, "change_in_relaxation_volume_Å³": 0.3, "host's_largest_move_Å": 0.07, "Cu": {"neighbours_Å": "2 Ru at 2.62, 1 Ru at 2.63, 1 Ru at 2.64, 1 Ru at 2.66, 1 Ru at 2.68, 2 Ru at 2.69, 1 Ru at 2.70, 1 Ru at 2.77, 1 Ru at 2.79", "off_its_site_Å": 0.07, "Bader_charge": 0.08}, "S": {"neighbours_Å": "1 Ru at 2.34, 1 Ru at 2.36, 1 Ru at 2.49, 2 Ru at 2.55, 1 Ru at 2.60", "off_its_site_Å": 0.49, "Bader_charge": -0.55}}}, {"distance_Å": 2.99, "binding_energy_eV": {"r²SCAN": 0.393, "PBEsol": 0.387, "RPBE": 0.37}, "of_which_the_corrections_eV": {"for_images": -0.003, "to_the_densest_mesh": -0.033}, "r²SCAN": {"their_sites'_distance_Å": 2.65, "shared_neighbours": 2, "change_in_relaxation_volume_Å³": 0.0, "host's_largest_move_Å": 0.06, "Cu": {"neighbours_Å": "2 Ru at 2.64, 1 Ru at 2.65, 2 Ru at 2.66, 2 Ru at 2.68, 2 Ru at 2.71, 2 Ru at 2.74", "off_its_site_Å": 0.04, "Bader_charge": 0.08}, "S": {"neighbours_Å": "2 Ru at 2.37, 2 Ru at 2.53, 2 Ru at 2.55", "off_its_site_Å": 0.48, "Bader_charge": -0.55}}}, {"distance_Å": 3.42, "binding_energy_eV": {"r²SCAN": 0.081, "PBEsol": 0.065, "RPBE": 0.071}, "of_which_the_corrections_eV": {"for_images": -0.002, "to_the_densest_mesh": -0.014}, "r²SCAN": {"their_sites'_distance_Å": 3.79, "shared_neighbours": 4, "change_in_relaxation_volume_Å³": 0.1, "host's_largest_move_Å": 0.07, "Cu": {"neighbours_Å": "3 Ru at 2.64, 3 Ru at 2.66, 2 Ru at 2.71, 2 Ru at 2.72, 2 Ru at 2.74", "off_its_site_Å": 0.01, "Bader_charge": 0.06}, "S": {"neighbours_Å": "2 Ru at 2.34, 2 Ru at 2.49, 2 Ru at 2.57", "off_its_site_Å": 0.51, "Bader_charge": -0.54}}}, {"distance_Å": 4.81, "binding_energy_eV": {"r²SCAN": 0.05, "PBEsol": 0.001, "RPBE": 0.037}, "of_which_the_corrections_eV": {"for_images": 0.001, "to_the_densest_mesh": 0.009}, "r²SCAN": {"their_sites'_distance_Å": 4.27, "shared_neighbours": 0, "change_in_relaxation_volume_Å³": 0.3, "host's_largest_move_Å": 0.07, "Cu": {"neighbours_Å": "3 Ru at 2.62, 3 Ru at 2.63, 6 Ru at 2.72", "off_its_site_Å": 0.03, "Bader_charge": 0.06}, "S": {"neighbours_Å": "3 Ru at 2.30", "off_its_site_Å": 0.51, "Bader_charge": -0.52}}}], "greatest_binding_energy_of_these_eV": {"r²SCAN": 0.393, "PBEsol": 0.387, "RPBE": 0.37}, "the_methods'_agreement": {"the_closest_form": "attracts in r²SCAN, PBEsol and RPBE", "each_method's_lowest_form": "attracts in r²SCAN, PBEsol and RPBE", "methods_that_prefer_another_form_than_r²SCAN's_by_over_0.02_eV": "none"}, "pairing_constant": {"about": "The number of pairs over the product of the lone guests' numbers, all three counted per host atom, in a dilute solution at equilibrium. It's summed over the listed forms that bind, each by its number of orientations, and has no vibrational or magnetic entropy, so it's good only to an order of magnitude at best. It's less sure where a lone guest rattles on its site, as F does in Cu, whose 24 orientations could as well count as one. The guests may not move fast enough to reach it.", "log10_at_100_°C": {"r²SCAN": 5.6, "PBEsol": 5.6, "RPBE": 5.3}, "log10_at_400_°C": {"r²SCAN": 3.4, "PBEsol": 3.3, "RPBE": 3.2}}, "atoms_near_r²SCAN's_lowest_pair_Å": "Cu 0.00 0.00 0.00; S -1.80 -1.04 2.14; Ru -4.16 -0.81 2.15; Ru -2.78 -3.20 2.15; Ru -2.74 -0.01 0.02; Ru -1.38 -2.36 0.02; Ru -2.73 -0.02 4.28; Ru -1.38 -2.36 4.28; Ru 1.32 -0.80 -2.14; Ru -0.03 1.54 -2.14; Ru -1.37 -0.79 -2.13; Ru 1.33 -0.79 2.17; Ru -0.02 1.55 2.17; Ru 2.68 -0.02 0.00; Ru 1.33 2.33 0.00; Ru -1.38 2.33 0.02; Ru 1.33 -2.36 0.02; Ru -2.75 1.61 2.14; Ru 0.01 -3.19 2.14; Ru -0.02 -0.01 4.31", "run_times": ["a reference's energy against its size, by r²SCAN in VASP (2 atoms): 155 s on 32 vCPUs (AMD EPYC).", "a reference's energy against its size, by PBEsol in VASP (2 atoms): 89 s on 32 vCPUs (AMD EPYC).", "a reference's energy against its size, by RPBE in VASP (2 atoms): 108 s on 32 vCPUs (AMD EPYC).", "a relaxation by r²SCAN at the quick settings, in VASP, 12 runs (96 to 97 atoms): 1,445 to 12,105 s each on 32 vCPUs (AMD EPYC, Intel Xeon).", "the strained host, for its stiffness, by r²SCAN in VASP, 6 runs (2 atoms): 556 to 1,048 s each on 32 vCPUs (AMD EPYC).", "tests of the perfect cell for a distortion and a moment, by r²SCAN in VASP (96 atoms): 9,716 s on 32 vCPUs (AMD EPYC).", "a single point by r²SCAN at the final settings, and on a denser mesh with its density held, in VASP, 9 runs (96 to 97 atoms): 3,997 to 33,114 s each on 32 vCPUs (AMD EPYC, Intel Xeon).", "a search with the learned potential PET-MAD, 6 runs: 36 to 134 s each on 8 vCPUs (AMD EPYC, Intel Xeon).", "a single point by PBEsol at the final settings, in VASP, 8 runs (96 atoms): 826 to 6,539 s each on 32 vCPUs (AMD EPYC).", "a single point by RPBE at the final settings, in VASP, 8 runs (96 atoms): 623 to 7,535 s each on 32 vCPUs (AMD EPYC, Intel Xeon)."]}